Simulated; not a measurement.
{"material": "amorphous SiO₂/largely crystalline HfO₂ with an oxide layer of 75% Sr and 25% Zr", "family": "dipole layers between amorphous silica and largely crystalline hafnia", "design": {"dopant": "Sr", "codopant": "Zr", "share": 25}, "added_cations_1e14_per_cm2": {"Sr": 5.44, "Zr": 1.81}, "method": "Learned potentials made this structure. NEP89 quenched the two films, and PET-MAD relaxed them, and then, with every mass set to 25 u, melted the middle of the stack at 5000 K, held it at 3200 K for 4.5 ps, cooled it to 1400 K in 9 ps and then to 100 K, and relaxed it. r²SCAN at 500 eV (PAW, Γ point, dipole correction) then relaxed it for up to 12 steps, towards 0.12 eV/Å. Atoms tagged 0 stayed where the potentials put them, and those tagged 2 moved as one body. The undoped stacks' and crystalline oxides' values were calculated beforehand in the DFT code, with the same PAW files. A threshold shift is the vacuum step of a blank, which is the same stack with a layer of HfO₂, less this stack's.", "check_against_measurements": "This method missed its check: for six elements, differences between mean shifts were 0.32 V off, where 0.25 was allowed and predicting no change gives 0.44. That supports a large change's direction, and not its size. The other quantities are unchecked. Measured with Sr alone, in other stacks: the most negative of five caps of unknown dose (Kirsch et al., Applied Physics Letters, 2008), whose shifts were 0.25 to 0.6 V in size (Sivasubramani et al., VLSI Symposium 2007). No measured shift was compared for Zr.", "limits": "There is no silicon channel, gate metal or fixed charge, and the layer was put at the interface by hand. The potentials have no explicit long-range electrostatics. PET-MAD's energies favour large dipoles more than r²SCAN's do, so it probably exaggerates differences between layers. The slab's free faces can set its gap. The melt's height is fixed by an assumed volume for each oxide, which the added thickness mostly repeats.", "note": "This is one small glass. Its step scatters from glass to glass by 0.6 to 1.2 V, depending on the layer, so only the mean of many is a prediction. A state's shares are as the DFT code divides it among the atoms, and another division would give other shares.", "zero_of_the_shifts": "The blank only adds HfO₂ to HfO₂, which should shift nothing, yet its vacuum step lies 0.26 ± 0.05 V from that of the stack with no layer, for an unknown cause. So the zero of these shifts is unsure by about that much, and those from the blank were mostly more negative than the measured ones.", "threshold_shift_of_all_cells_V": {"mean": -1.057, "standard_error": 0.075, "cells": 128, "mean_from_the_stack_with_no_layer": -0.793}, "r2SCAN": {"vacuum_step_hafnia_less_silica_eV": -0.033, "slab_gap_eV": 3.651, "highest_filled_state_shares": {"Si": 0.0, "O": 0.92, "Hf": 0.04, "Sr": 0.05, "Zr": 0.0}, "lowest_empty_state_shares": {"Si": 0.16, "O": 0.65, "Hf": 0.01, "Sr": 0.18, "Zr": 0.0}, "threshold_shift_V": -0.819, "largest_force_left_eV_per_angstrom": 0.094, "dopants": {"Sr": {"effective_coordination_number": 4.85, "oxygen_bond_angstrom": 2.502, "share_of_its_oxygens_on_Si": 0.46, "share_of_its_oxygens_on_Hf": 0.42}, "Zr": {"effective_coordination_number": 4.82, "oxygen_bond_angstrom": 2.076, "share_of_its_oxygens_on_Si": 0.1, "share_of_its_oxygens_on_Hf": 0.6}}, "Si_O_Si_bridges": 46, "oxygens_on_one_Si": 5, "O_O_bonds": 0}, "structure_from_the_learned_potentials": {"cell_angstrom": [10.5, 10.5, 29.0], "elements": "Si O Si O O O O O O Si O O O O Si Si O Si O Si O O O O Si O Si Si O O Si O O Si Si Si O O O Si O Si O O O Si Si Si Si O O O O O O O O O O O Si Si O O Si O O Si O O O O O O O Hf Hf O O Hf O O O Hf O O Hf O Hf O O Hf O Hf O O Hf Hf O O Hf O O Hf O O O O Hf Hf Hf O O O O O Hf O Hf O O O O O O O O Hf Hf O O O Hf Hf Hf O O O O O O Hf Hf O Sr Sr Sr Zr O O Sr O O Sr O O Sr Zr O O O O", "tags": "000101000011010100011110011110011111011001010010000110010001110111100011112121111121212121212111112212112121222211122122222112111221221212221222111111111111111111", "positions_angstrom": [[9.522, 5.212, 6.376], [1.116, 10.161, 7.586], [8.882, 2.516, 6.369], [1.43, 8.201, 14.821], [2.77, 6.05, 5.543], [8.169, 3.133, 12.312], [8.828, 3.955, 5.592], [6.67, 3.954, 8.942], [2.35, 8.626, 5.661], [1.227, 9.735, 5.997], [1.48, 6.849, 12.52], [9.634, 5.354, 12.416], [7.623, 1.512, 6.102], [4.472, 8.145, 10.123], [9.323, 7.994, 6.316], [3.356, 4.364, 9.125], [2.025, 3.406, 5.281], [4.542, 7.228, 8.826], [2.175, 1.933, 7.332], [2.262, 10.245, 10.947], [8.336, 0.909, 10.779], [0.657, 1.792, 9.409], [1.998, 1.341, 11.549], [5.944, 7.46, 8.008], [6.15, 8.318, 6.628], [1.887, 9.498, 12.454], [10.422, 6.815, 12.077], [10.275, 8.271, 9.463], [2.796, 0.284, 9.433], [8.635, 5.38, 7.743], [1.447, 2.0, 5.874], [6.381, 9.877, 10.067], [3.952, 10.246, 11.465], [5.157, 9.338, 10.962], [9.381, 3.962, 11.629], [1.333, 2.561, 10.68], [1.71, 0.561, 5.154], [4.277, 3.078, 9.36], [6.135, 6.95, 14.109], [3.375, 7.465, 6.112], [9.518, 6.581, 5.533], [7.383, 1.748, 11.851], [7.717, 8.217, 6.208], [4.209, 5.732, 9.467], [3.365, 7.484, 7.737], [2.111, 4.739, 6.257], [2.059, 8.152, 13.354], [8.258, 4.146, 8.719], [6.875, 0.624, 7.268], [3.033, 4.495, 7.553], [9.944, 7.774, 7.822], [6.138, 2.225, 10.902], [0.22, 3.112, 11.702], [5.924, 9.937, 6.72], [8.842, 2.826, 7.967], [0.966, 9.243, 10.093], [4.935, 7.755, 5.656], [0.576, 4.932, 6.756], [10.242, 9.147, 5.627], [10.313, 6.925, 10.426], [7.944, 10.212, 9.738], [5.797, 2.658, 9.381], [5.98, 1.523, 8.26], [8.829, 8.894, 9.993], [5.282, 8.285, 13.812], [8.932, 4.39, 10.147], [5.86, 8.686, 12.274], [1.67, 0.915, 8.484], [10.326, 1.927, 5.997], [8.086, 10.448, 8.113], [2.118, 3.91, 10.125], [3.682, 7.85, 13.573], [8.187, 10.2, 16.208], [10.241, 1.223, 18.109], [1.429, 4.654, 23.842], [1.4, 10.38, 18.518], [8.434, 6.099, 22.312], [1.729, 4.718, 16.446], [6.728, 3.963, 18.052], [10.184, 7.788, 19.678], [2.104, 2.195, 15.239], [1.49, 1.081, 20.139], [6.677, 2.263, 21.836], [10.125, 2.539, 19.682], [1.422, 2.21, 23.779], [4.603, 4.761, 16.396], [3.178, 3.506, 23.418], [10.305, 6.516, 18.144], [6.679, 3.513, 23.422], [8.66, 5.463, 16.322], [4.932, 9.904, 23.838], [3.189, 2.534, 19.783], [10.176, 7.506, 21.821], [3.163, 7.785, 19.724], [8.408, 1.117, 20.059], [1.454, 6.39, 20.173], [8.392, 10.372, 18.249], [4.927, 10.354, 18.566], [6.682, 10.233, 22.025], [8.435, 9.911, 23.836], [6.75, 2.546, 19.629], [3.182, 4.977, 22.026], [4.922, 6.382, 20.17], [6.681, 7.79, 19.686], [10.178, 10.232, 22.015], [1.394, 3.608, 19.942], [3.177, 2.256, 21.831], [6.556, 9.216, 18.174], [4.932, 0.848, 22.316], [10.182, 8.76, 23.404], [1.43, 0.844, 22.304], [10.17, 2.26, 21.825], [3.216, 3.941, 18.342], [10.166, 3.943, 18.144], [8.459, 6.412, 20.097], [8.43, 2.218, 23.788], [4.932, 6.095, 22.315], [8.426, 3.666, 19.887], [3.183, 8.758, 23.409], [6.692, 7.511, 21.83], [3.185, 7.504, 21.826], [3.184, 10.229, 22.018], [4.926, 4.656, 23.846], [1.412, 8.936, 19.939], [4.888, 8.912, 19.998], [1.431, 7.463, 23.774], [4.878, 1.094, 20.152], [1.398, 5.092, 18.448], [8.444, 5.205, 18.304], [8.441, 7.467, 23.787], [6.681, 4.984, 22.033], [3.164, 9.309, 18.116], [8.43, 0.852, 22.31], [1.431, 6.09, 22.308], [5.012, 5.118, 18.485], [4.925, 2.213, 23.792], [10.277, 9.199, 17.981], [4.937, 7.464, 23.785], [8.431, 4.661, 23.843], [10.18, 4.978, 22.022], [5.016, 3.622, 19.94], [6.687, 8.761, 23.414], [10.177, 3.507, 23.414], [1.433, 9.904, 23.829], [6.722, 4.572, 15.356], [7.497, 6.983, 11.977], [10.313, 3.217, 15.826], [3.397, 2.999, 16.43], [3.196, 1.388, 18.019], [5.308, 9.603, 14.721], [9.621, 7.832, 15.8], [6.885, 0.974, 13.145], [6.599, 1.196, 18.063], [3.493, 0.778, 13.838], [3.2, 6.48, 18.204], [4.986, 1.96, 15.512], [3.12, 6.63, 15.846], [6.861, 0.954, 15.271], [6.629, 6.463, 18.184], [8.459, 8.914, 19.741], [9.478, 7.789, 12.915], [7.968, 2.492, 15.332]]}, "structure_after_r2SCAN": {"cell_angstrom": [10.5, 10.5, 29.0], "elements": "Si O Si O O O O O O Si O O O O Si Si O Si O Si O O O O Si O Si Si O O Si O O Si Si Si O O O Si O Si O O O Si Si Si Si O O O O O O O O O O O Si Si O O Si O O Si O O O O O O O Hf Hf O O Hf O O O Hf O O Hf O Hf O O Hf O Hf O O Hf Hf O O Hf O O Hf O O O O Hf Hf Hf O O O O O Hf O Hf O O O O O O O O Hf Hf O O O Hf Hf Hf O O O O O O Hf Hf O Sr Sr Sr Zr O O Sr O O Sr O O Sr Zr O O O O", "tags": "000101000011010100011110011110011111011001010010000110010001110111100011112121111121212121212111112212112121222211122122222112111221221212221222111111111111111111", "positions_angstrom": [[9.522, 5.212, 6.376], [1.116, 10.161, 7.586], [8.882, 2.516, 6.369], [1.62, 8.124, 14.678], [2.77, 6.05, 5.543], [8.163, 3.164, 12.262], [8.828, 3.955, 5.592], [6.67, 3.954, 8.942], [2.35, 8.626, 5.661], [1.227, 9.735, 5.997], [1.645, 6.806, 12.371], [9.757, 5.343, 12.352], [7.623, 1.512, 6.102], [4.497, 8.146, 10.116], [9.323, 7.994, 6.316], [3.348, 4.367, 9.127], [2.025, 3.406, 5.281], [4.542, 7.228, 8.826], [2.175, 1.933, 7.332], [2.343, 10.259, 10.895], [8.365, 0.946, 10.721], [0.656, 1.785, 9.4], [2.053, 1.336, 11.494], [5.944, 7.46, 8.008], [6.15, 8.318, 6.628], [2.005, 9.467, 12.343], [10.571, 6.781, 11.995], [10.323, 8.283, 9.444], [2.836, 0.286, 9.372], [8.635, 5.38, 7.743], [1.447, 2.0, 5.874], [6.426, 9.866, 9.979], [4.048, 10.298, 11.36], [5.229, 9.345, 10.909], [9.412, 3.954, 11.606], [1.346, 2.547, 10.67], [1.71, 0.561, 5.154], [4.27, 3.084, 9.357], [6.302, 6.887, 13.887], [3.375, 7.465, 6.112], [9.518, 6.581, 5.533], [7.402, 1.749, 11.814], [7.717, 8.217, 6.208], [4.203, 5.733, 9.456], [3.365, 7.484, 7.737], [2.111, 4.739, 6.257], [2.221, 8.117, 13.213], [8.258, 4.146, 8.719], [6.875, 0.624, 7.268], [3.033, 4.495, 7.553], [9.944, 7.774, 7.822], [6.142, 2.232, 10.886], [0.216, 3.05, 11.695], [5.924, 9.937, 6.72], [8.842, 2.826, 7.967], [1.009, 9.251, 10.04], [4.935, 7.755, 5.656], [0.576, 4.932, 6.756], [10.242, 9.147, 5.627], [10.387, 6.908, 10.352], [7.988, 10.218, 9.726], [5.789, 2.66, 9.375], [5.98, 1.523, 8.26], [8.878, 8.902, 9.997], [5.457, 8.238, 13.707], [8.967, 4.395, 10.125], [6.0, 8.741, 12.192], [1.67, 0.915, 8.484], [10.326, 1.927, 5.997], [8.086, 10.448, 8.113], [2.102, 3.918, 10.117], [3.856, 7.861, 13.378], [8.499, 10.03, 15.884], [10.539, 1.078, 17.718], [1.713, 4.503, 23.438], [1.687, 10.235, 18.122], [8.718, 5.948, 21.908], [2.009, 4.569, 16.088], [6.992, 3.812, 17.648], [10.471, 7.632, 19.299], [2.348, 2.073, 14.91], [1.778, 0.933, 19.74], [6.961, 2.112, 21.432], [10.399, 2.392, 19.29], [1.706, 2.059, 23.376], [4.85, 4.682, 16.042], [3.462, 3.355, 23.015], [10.578, 6.368, 17.754], [6.963, 3.362, 23.019], [8.913, 5.309, 15.944], [5.216, 9.753, 23.435], [3.468, 2.379, 19.394], [10.46, 7.355, 21.417], [3.44, 7.652, 19.339], [8.661, 0.966, 19.636], [1.725, 6.248, 19.778], [8.721, 10.193, 17.907], [5.196, 10.184, 18.156], [6.966, 10.082, 21.622], [8.719, 9.76, 23.433], [7.011, 2.388, 19.204], [3.466, 4.826, 21.623], [5.207, 6.247, 19.776], [6.964, 7.64, 19.304], [10.463, 10.081, 21.611], [1.66, 3.456, 19.561], [3.461, 2.105, 21.427], [6.864, 9.082, 17.824], [5.216, 0.696, 21.913], [10.466, 8.609, 23.001], [1.714, 0.693, 21.9], [10.455, 2.109, 21.421], [3.488, 3.824, 18.006], [10.436, 3.794, 17.762], [8.743, 6.255, 19.699], [8.714, 2.067, 23.384], [5.216, 5.944, 21.911], [8.685, 3.506, 19.488], [3.467, 8.607, 23.005], [6.976, 7.36, 21.426], [3.47, 7.353, 21.422], [3.468, 10.078, 21.614], [5.21, 4.505, 23.443], [1.699, 8.796, 19.543], [5.162, 8.77, 19.593], [1.716, 7.312, 23.37], [5.19, 0.946, 19.721], [1.656, 4.948, 18.094], [8.715, 5.048, 17.92], [8.726, 7.316, 23.383], [6.965, 4.832, 21.629], [3.443, 9.157, 17.706], [8.714, 0.7, 21.906], [1.715, 5.939, 21.904], [5.291, 4.985, 18.114], [5.209, 2.062, 23.388], [10.542, 9.051, 17.628], [5.221, 7.313, 23.381], [8.715, 4.51, 23.44], [10.465, 4.826, 21.619], [5.304, 3.473, 19.551], [6.971, 8.61, 23.011], [10.461, 3.356, 23.011], [1.717, 9.753, 23.426], [6.958, 4.415, 15.015], [7.67, 7.061, 11.841], [10.582, 3.044, 15.468], [3.619, 2.933, 16.098], [3.454, 1.252, 17.629], [5.498, 9.482, 14.707], [9.792, 7.728, 15.505], [6.91, 0.918, 13.053], [6.856, 1.054, 17.551], [3.807, 0.661, 13.707], [3.466, 6.337, 17.844], [5.223, 1.942, 15.249], [3.354, 6.496, 15.539], [7.102, 0.873, 15.228], [6.909, 6.324, 17.794], [8.748, 8.755, 19.394], [9.666, 7.786, 12.829], [8.255, 2.352, 15.098]]}, "run_times": ["melt and quench of 2 cells with the learned potential PET-MAD, 64 runs (162 atoms): 3,407 to 6,170 s each on 4 vCPUs (AMD EPYC).", "r²SCAN relaxation, 128 runs (162 atoms): 111 to 1,262 s each on 16 vCPUs (AMD EPYC, Intel Xeon).", "HSE06 single point, 4 runs (162 atoms): 439 to 702 s each on 16 vCPUs (AMD EPYC)."]}